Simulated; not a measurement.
{"material": "amorphous Zr₆₂Ir₁₄Ni₁₄Hf₁₀", "family": "amorphous metals", "design": {"base": "Zr", "second": "Ir", "second_percent": 14, "third": "Ni", "third_percent": 14, "fourth": "Hf", "fourth_percent": 10}, "nominal_atomic_percent": {"Hf": 10.0, "Ir": 14.0, "Ni": 14.0, "Zr": 62.0}, "method": "The learned potential PET-MAD-S 1.6 cooled 6 melts of about 100 atoms (starting temperature 2200 to 2500 K) at 18 to 55 K/ps, with its pressure corrected to DFT's, to 45% of their starting temperature, and then to 300 K in a few ps. r²SCAN then relaxed each glass's atoms and volume at 0 K. So fast a quench leaves more disorder than a real glass has, and the composition may really crystallise or unmix. VASP then calculated the cells in r²SCAN at one k-point, without spin. A cell counts as relaxed if no force is over 0.15 eV/Å. For the moduli, our DFT code relaxed the atoms of each cell further, to a tolerance of 0.01 eV/Å, in r²SCAN at one k-point, at VASP's volume and with spin treated as in VASP. In the cells that gave moduli, atoms moved by up to 0.49 Å, so some of the moduli are of a slightly different structure from the other values'. Our DFT code then relaxed the atoms again under each of six strains, at ±1%. A cell gives no moduli if an atom then moves by over 0.15 Å. The cells that stay elastic may be stiffer than the others. A standard error from two or three cells can be far too small. One k-point is coarse for a metal, so a finer mesh could move the moduli either way. The moduli are Voigt's averages, an upper bound. Neighbours are counted within the mean of their solid-angle shells, and their means are over the atoms. The mean bond length averages each kind of bond's median. The formation energy is from the elements' crystals and molecules, whose runs had their own cutoff and k-meshes, with no correction.", "check_against_measurements": {"summary": "Against measurements on amorphous metals, this method's mean error, and its root-mean-square error in a change, were: density 3% high and 9% (31 cases); Young's modulus 9% low and 17% (58 cases, and 2 with no value). Over amorphous materials of all sorts, they were 1% high and 2% for 50 bond lengths, and 1% high and 13% for 53 coordination numbers. No formation energy or thermal conductivity was compared. Magnetisations were compared almost only for alloys rich in Fe, Co and Ni. The spins start parallel, so a dilute alloy can keep a moment here and really be no ferromagnet, as Co₄₅Y₅₅ did, with 0.12 T. Moduli for which DFT relaxed the atoms under strain, as here, weren't compared with measurements. In those that were, a learned potential proposed how the atoms shift, which relaxes them less fully, and so gives stiffer values. So this record's method is probably further below measured moduli, on average, than that comparison shows.", "properties": {"density": {"bar": "missed, with an error in a change of 9%, against a bar of 5.5% and 80% for predicting no change", "least_change_taken_as_resolved": "10%"}, "Young's modulus": {"bar": "unchecked", "least_change_taken_as_resolved": "22%"}}}, "density_g_per_cm3": {"mean": 9.094, "standard_error": 0.013, "cells": 6}, "youngs_modulus_gpa": {"mean": 72.891, "standard_error": 3.626, "cells": 3}, "mean_coordination": {"mean": 12.387, "standard_error": 0.04, "cells": 6}, "mean_bond_length_angstrom": {"mean": 3.052, "standard_error": 0.003, "cells": 6}, "formation_energy_ev_per_atom": {"mean": -0.337, "standard_error": 0.002, "cells": 6}, "reuss_lower_bound_on_youngs_modulus_gpa": 70.475, "neighbours": {"Hf": {"Hf": {"number": 1.467, "median_distance_angstrom": 3.217}, "Ir": {"number": 1.767, "median_distance_angstrom": 2.769}, "Ni": {"number": 1.967, "median_distance_angstrom": 2.709}, "Zr": {"number": 8.05, "median_distance_angstrom": 3.24}}, "Ir": {"Hf": {"number": 1.262, "median_distance_angstrom": 2.769}, "Ir": {"number": 0.5, "median_distance_angstrom": 3.037}, "Ni": {"number": 0.75, "median_distance_angstrom": 2.78}, "Zr": {"number": 7.964, "median_distance_angstrom": 2.841}}, "Ni": {"Hf": {"number": 1.405, "median_distance_angstrom": 2.709}, "Ir": {"number": 0.75, "median_distance_angstrom": 2.78}, "Ni": {"number": 0.762, "median_distance_angstrom": 2.709}, "Zr": {"number": 7.238, "median_distance_angstrom": 2.779}}, "Zr": {"Hf": {"number": 1.298, "median_distance_angstrom": 3.24}, "Ir": {"number": 1.798, "median_distance_angstrom": 2.841}, "Ni": {"number": 1.634, "median_distance_angstrom": 2.779}, "Zr": {"number": 8.452, "median_distance_angstrom": 3.247}}}, "notes_on_the_results": {"remarks": ["1 of the 6 melts showed Bragg peaks at first, and ended amorphous only when cooled again, faster.", "Cell 1 gave no elastic constants. An atom moved by over 0.15 Å under a strain of 1%, which doesn't count as elastic.", "Cell 2 gave no elastic constants. An atom moved by over 0.15 Å under a strain of 1%, which doesn't count as elastic.", "Cell 4 gave no elastic constants. An atom moved by over 0.15 Å under a strain of 1%, which doesn't count as elastic."]}, "run_times": ["tight r²SCAN relaxation in our DFT code, 6 runs (100 atoms): 101 to 324 s each on 16 vCPUs (AMD EPYC, Intel Xeon).", "r²SCAN relaxations in our DFT code at a strain of each sign, 24 runs (100 atoms): 117 to 709 s each on 16 vCPUs (AMD EPYC, Intel Xeon)."]}